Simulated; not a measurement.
{"step": "SiBrCl3* → SiBrCl2* + Cl*", "face": "HfSi(210)", "about": "Part of a network of reactions for the thermal atomic layer deposition of HfSi on itself. The slab was cut from the crystal at rev-vdW-DF2's lattice (a = 6.878, b = 3.778, c = 5.234 Å), and is 6.0 Å thick, with its lowest 42% of atoms held and Si outermost. In rev-vdW-DF2 it had the lowest surface energy of 39 endings of 9 low-index faces that aren't polar, each in its smallest cell, at chemical potentials midway between those of the film's equilibria with its two neighbouring solids. In rev-vdW-DF2's tests of this slab with Cl, CO and an adatom, a finer k-mesh than the energies' moved an energy of adsorption by up to 0.004 eV (0.2%), a wider cell (where the site was the same) by 0.009 eV (0.5%), and more held layers by 0.07 eV (4.1%), where the percentages are of those energies' mean size.", "method": "Plane-wave PAW DFT in our DFT code. rev-vdW-DF2 made the structures and vibrations, from starts that learned potentials proposed, and r²SCAN+rVV10, optB88-vdW and RPBE are single points on those structures. optB88-vdW is close kin to rev-vdW-DF2, so their agreement shows little, and RPBE has no dispersion, so it binds large fragments too weakly. A star marks what is adsorbed. Each fragment is alone in its cell on a clean face, where a film that grows is crowded and rough. Energies are electronic, with no zero-point energy unless they say so. The slab is Hf24Si24, with its lowest 20 atoms held, in a cell of 1.07 nm² by 25 Å, with a dipole correction. Its k-mesh is 2×2 shifted for structures and 3×3 for energies, which are extrapolated from a Gaussian smearing of 0.2 eV. Each energy had a search for lower electronic states. rev-vdW-DF2's also tested for a magnet, and the other methods have spin only where it found one. Wavenumbers are with the slab held still, so by the reduced mass the stretch of a bond to one of its atoms is too low, by up to about half where that atom is much the lighter. Reactants and products are each at their lowest found, and apart, from runs that aren't among those timed here. For a metal complex that any cycle doses, a whole silane, H2, O2, O3 and N2O, that is only among the forms in which it lands from the gas. Free molecules and solids were relaxed in rev-vdW-DF2 too, in cells and meshes of their own, and each method has one cutoff for them and the slab. Atoms count as bonded within 1.22 times the sum of their covalent radii plus 0.1 Å, and hollows of different stacking aren't told apart.", "search": "The learned potential PET-MAD began 18 scans and 40 guesses with the bonds half made, and refined the lowest, which it also tried at 24 other places. Another learned potential climbed from 32 copies of the lowest tops. DFT tried 4 of the lowest paths, and a lower one may exist. Moves between sites and conformers are taken to be faster than the step. One calculator jumped between all these structures, which is the likely cause of any warning on its trajectory's energy.", "known_errors": ["Against 15 barriers of small molecules on Ru, Rh, Ir and NiAl, derived from measurements (three are those of functionals that match molecular beams, one of them RPBE), the mean absolute error was 0.41 eV (46% of the mean size) in rev-vdW-DF2, 0.50 (55%) in r²SCAN+rVV10, 0.35 (39%) in optB88-vdW and 0.16 (18%) in RPBE. On average rev-vdW-DF2 put the 7 from the gas 0.56 eV (77%) too low, the 5 splittings on the surface 0.29 eV (31%) too low and the 3 recombinations 0.28 eV (22%) too high. In rev-vdW-DF2, 29 differences between them of over 0.2 eV (0.87 on average) were 58% off, and 86% had the right sign. So rev-vdW-DF2 missed our pass mark (0.2 eV and 25%, with differences under 50% off and 85% right in sign). RPBE met it. Trends between faces are barely tested. No measured case had a halogen, a precursor or a large ligand, or was on Mo or a silicide.", "A random 162 steps were searched again on PET-MAD alone, about three times as hard and from another seed. In rev-vdW-DF2 its top was over 0.1 eV lower (about 14% of a typical barrier) in 24, and that much higher in 11. Only 10 of the lower ones were converged saddles that lead to the products, and those were at most 0.5 eV lower.", "As a test of the program alone, VASP made r²SCAN+rVV10 single points on the same structures for 1099 steps of smaller fragments without spin. Its barriers differed from our DFT code's by a mean 0.004 eV (0.6% of their mean size), and by at most 0.03."], "outcome": "The top is a saddle that was converged on DFT's forces, with a negative curvature along its mode. DFT relaxations from its two sides gave the structures before and after it. Those could stop at 0.05 eV/Å, so either may be a shelf and no true minimum.", "top_above_the_reactants_eV": {"r²SCAN+rVV10": 0.44, "optB88-vdW": 0.36, "RPBE": 0.54}, "top_above_the_free_molecule_eV": {"r²SCAN+rVV10": -0.34, "optB88-vdW": -0.48, "RPBE": 0.65, "signs": "differ, but only by RPBE's"}, "reaction_energy_eV": {"rev-vdW-DF2": -2.29, "r²SCAN+rVV10": -2.19, "optB88-vdW": -2.31, "RPBE": -1.89, "range": "0.42 eV, 19% of their mean size (0.12 eV without RPBE)", "signs": "agree"}, "rates": {"about": "By transition-state theory, at kT/h over the highest in free energy of the top and the two sides, with no tunnelling, diffusion or count of equivalent paths. Where two fragments meet, a constant is per site, and is to be multiplied by both coverages. The adsorbate's atoms vibrate harmonically on a rigid slab, with imaginary modes and those under 50 cm⁻¹ raised to that, which understates the entropy of what is loosely bound.", "°C": [200, 300, 400], "forward": {"rev-vdW-DF2_zero_point_change_to_the_top_eV": -0.02, "rev-vdW-DF2_prefactor_over_the_top_at_300_°C_per_s": "1.7e+12", "log10_rate_constant_per_s": {"rev-vdW-DF2": [8.9, 9.5, 10.0], "r²SCAN+rVV10": [7.8, 8.6, 9.1], "optB88-vdW": [8.7, 9.3, 9.8], "RPBE": [6.7, 7.7, 8.4], "range": [2.2, 1.8, 1.6], "range_without_RPBE": [1.1, 0.9, 0.9]}}, "backward": {"rev-vdW-DF2_zero_point_change_to_the_top_eV": 0.01, "rev-vdW-DF2_prefactor_over_the_top_at_300_°C_per_s": "1.3e+12", "log10_rate_constant_per_s": {"rev-vdW-DF2": [-15.9, -11.0, -7.6], "r²SCAN+rVV10": [-16.0, -11.1, -7.7], "optB88-vdW": [-16.4, -11.4, -7.9], "RPBE": [-13.9, -9.4, -6.2], "range": [2.5, 2.0, 1.7], "range_without_RPBE": [0.5, 0.4, 0.3]}}, "from_the_gas": {"about": "Of an ideal gas that is trapped at every collision, and then either leaves or takes this step, on 15 sites a nm².", "collisions_per_site_and_s_at_10_Pa": [5500.0, 5000.0, 4600.0], "log10_chance_per_collision": {"rev-vdW-DF2": [-0.5, -0.9, -1.3], "r²SCAN+rVV10": [-1.2, -1.6, -1.9], "optB88-vdW": [-0.1, -0.5, -0.8], "RPBE": [-11.6, -10.2, -9.2], "range": [11.5, 9.7, 8.4], "range_without_RPBE": [1.1, 1.1, 1.1]}}}, "in_rev-vdW-DF2": {"apart": {"SiBrCl3*": "Br to 1 Hf", "Cl*": "Cl to 1 Hf", "SiBrCl2*": "Cl to 1 Hf; Si to 1 Hf; Br to 1 Hf"}, "along_the_path": {"before": {"eV_against_the_top_on_the_structures_mesh": -0.21, "parting_Si2–Cl3_Å": 2.04, "bonded": "Cl to 1 Hf"}, "top": {"eV_against_the_top_on_the_structures_mesh": 0.0, "parting_Si2–Cl3_Å": 2.15, "bonded": "Cl to 1 Hf (×2)"}, "after": {"eV_against_the_top_on_the_structures_mesh": -1.19, "parting_Si2–Cl3_Å": 3.5, "bonded": "Cl to 1 Hf (×2); Si to 1 Si; Cl to 2 Hf"}}, "at_the_top": {"bonds_to_the_slab_Å": {"Cl3–Hf(s)": [2.82], "Cl4–Hf(s)": [2.67]}, "own_bonds_Å": {"Cl1–Si2": 2.08, "Si2–Cl3": 2.15, "Si2–Cl4": 2.15, "Si2–Br5": 2.25}, "bader_charge_e": -0.39, "bader_charges_e": {"Cl1": -0.72, "Si2": 2.43, "Cl3": -0.75, "Cl4": -0.73, "Br5": -0.62}, "work_function_eV": {"clean": 4.4, "with_it": 4.6}, "d_band_centre_of_the_bonded_atoms_when_clean_eV": 1.42, "largest_move_of_a_slab_atom_Å": 0.08, "wavenumbers_cm-1": "72i 27 31 35 67 74 105 134 166 186 205 227 377 444 520", "structure_Å": "Cl1 0.00 0.00 3.26; Si2 1.50 -1.38 2.87; Cl3 1.24 -3.31 1.99; Cl4 3.41 -0.55 2.31; Br5 2.03 -2.04 4.95; Hf(s) 1.34 -3.17 -0.82; Hf(s) 3.47 -0.59 -0.36"}}, "notes": ["SiBrCl3* is taken as it lands from the gas, with no full bond from its Si to the slab. A form with one may be much lower, and may be the one in which it lands on another face.", "In RPBE the reactant lies above the free molecule at this structure, so that method's rates here mean little."], "run_times": ["a search for a fragment's poses with the learned potential PET-MAD (53 atoms): 290 s on 16 vCPUs (AMD EPYC).", "a search for a step's saddles with the learned potential PET-MAD (53 atoms): 1,327 s on 16 vCPUs (Intel Xeon).", "rev-vdW-DF2 search for a saddle and its ends in our DFT code, with the learned potential PET-MAD choosing the steps, 2 runs (53 atoms): 361 to 1,042 s each on 16 vCPUs (AMD EPYC).", "rev-vdW-DF2 relaxation of a slab in our DFT code (48 atoms): 69 s on 16 vCPUs (Intel Xeon).", "rev-vdW-DF2 single point on a slab in our DFT code, with a search for lower electronic states, 3 runs (48 to 53 atoms): 46 to 269 s each on 16 vCPUs (AMD EPYC).", "r²SCAN+rVV10 single point on a slab in our DFT code, with a search for lower electronic states, 2 runs (48 to 53 atoms): 94 to 223 s each on 16 vCPUs (AMD EPYC, Intel Xeon).", "optB88-vdW single point on a slab in our DFT code, with a search for lower electronic states, 2 runs (48 to 53 atoms): 43 to 55 s each on 16 vCPUs (AMD EPYC, Intel Xeon).", "RPBE single point on a slab in our DFT code, with a search for lower electronic states, 2 runs (48 to 53 atoms): 30 to 33 s each on 16 vCPUs (AMD EPYC).", "searches for saddles and their ends with a learned potential, and not DFT (53 atoms): 29 s on one shared H100.", "rev-vdW-DF2 force constants of an adsorbate by finite differences in our DFT code (53 atoms): 622 s on 16 vCPUs (Intel Xeon)."]}